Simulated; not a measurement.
{"step": "SiI2OCH(CH2N(CH3)2)(CH3)* → dmap* + SiI2*", "abbreviations": {"dmap": "1-dimethylamino-2-propoxide, C5H12NO"}, "face": "δ-Ni₂Si(100)", "about": "Part of a network of reactions for the thermal atomic layer deposition of Ni2Si on itself. The slab was cut from the crystal at rev-vdW-DF2's lattice (a = 5.016, b = 3.715, c = 7.040 Å), and is 6.9 Å thick, with its lowest 44% of atoms held and Ni outermost. In rev-vdW-DF2 it had the lowest surface energy, by only 1 to 3%, of 57 endings of 9 low-index faces that aren't polar, each in its smallest cell, at chemical potentials midway between those of the film's equilibria with its two neighbouring solids. In rev-vdW-DF2's tests of this slab with Cl, CO and an adatom, a finer k-mesh than the energies' moved an energy of adsorption by up to 0.007 eV (0.5%), a wider cell (where the site was the same) by 0.009 eV (0.7%), and more held layers by 0.07 eV (5.0%), where the percentages are of those energies' mean size. The film is taken to be this form of the crystal, though it may grow in another, or be amorphous.", "method": "Plane-wave PAW DFT in our DFT code. rev-vdW-DF2 made the structures and vibrations, from starts that learned potentials proposed, and r²SCAN+rVV10, optB88-vdW and RPBE are single points on those structures. optB88-vdW is close kin to rev-vdW-DF2, so their agreement shows little, and RPBE has no dispersion, so it binds large fragments too weakly. A star marks what is adsorbed. Each fragment is alone in its cell on a clean face, where a film that grows is crowded and rough. Energies are electronic, with no zero-point energy unless they say so. The slab is Ni72Si36, with its lowest 48 atoms held, in a cell of 1.57 nm² by 25 Å, with a dipole correction. Its k-mesh is 2×2 shifted for structures and 2×2 shifted for energies, which are extrapolated from a Gaussian smearing of 0.2 eV. Each energy had a search for lower electronic states. rev-vdW-DF2's also tested for a magnet, and the other methods have spin only where it found one. Wavenumbers are with the slab held still, so by the reduced mass the stretch of a bond to one of its atoms is too low, by up to about half where that atom is much the lighter. Reactants and products are each at their lowest found, and apart, from runs that aren't among those timed here. Atoms count as bonded within 1.22 times the sum of their covalent radii plus 0.1 Å, and hollows of different stacking aren't told apart.", "search": "The learned potential PET-MAD began 18 scans and 40 guesses with the bonds half made, and refined the lowest, which it also tried at 24 other places. Another learned potential climbed from 32 copies of the lowest tops. DFT tried 4 of the lowest paths, and a lower one may exist. Moves between sites and conformers are taken to be faster than the step. One calculator jumped between all these structures, which is the likely cause of any warning on its trajectory's energy.", "known_errors": ["Against 15 barriers of small molecules on Ru, Rh, Ir and NiAl, derived from measurements (three are those of functionals that match molecular beams, one of them RPBE), the mean absolute error was 0.41 eV (46% of the mean size) in rev-vdW-DF2, 0.50 (55%) in r²SCAN+rVV10, 0.35 (39%) in optB88-vdW and 0.16 (18%) in RPBE. On average rev-vdW-DF2 put the 7 from the gas 0.56 eV (77%) too low, the 5 splittings on the surface 0.29 eV (31%) too low and the 3 recombinations 0.28 eV (22%) too high. In rev-vdW-DF2, 29 differences between them of over 0.2 eV (0.87 on average) were 58% off, and 86% had the right sign. So rev-vdW-DF2 missed our pass mark (0.2 eV and 25%, with differences under 50% off and 85% right in sign). RPBE met it. Trends between faces are barely tested. No measured case had a halogen, a precursor or a large ligand, or was on Mo or a silicide.", "A random 162 steps were searched again on PET-MAD alone, about three times as hard and from another seed. In rev-vdW-DF2 its top was over 0.1 eV lower (about 14% of a typical barrier) in 24, and that much higher in 11. Only 10 of the lower ones were converged saddles that lead to the products, and those were at most 0.5 eV lower.", "As a test of the program alone, VASP made r²SCAN+rVV10 single points on the same structures for 1099 steps of smaller fragments without spin. Its barriers differed from our DFT code's by a mean 0.004 eV (0.6% of their mean size), and by at most 0.03."], "outcome": "The top is a saddle that was converged on DFT's forces, with a negative curvature along its mode. DFT relaxations from its two sides gave the structures before and after it. Those could stop at 0.05 eV/Å, so either may be a shelf and no true minimum.", "top_above_the_reactants_eV": {"rev-vdW-DF2": 1.24, "r²SCAN+rVV10": 1.43, "optB88-vdW": 1.24, "RPBE": 1.28, "range": "0.19 eV, 15% of their mean size (0.19 eV without RPBE)"}, "reaction_energy_eV": {"rev-vdW-DF2": 0.18, "r²SCAN+rVV10": 0.26, "optB88-vdW": 0.24, "RPBE": 0.36, "range": "0.18 eV, 69% of their mean size (0.08 eV without RPBE)", "signs": "agree"}, "rates": {"about": "By transition-state theory, at kT/h over the highest in free energy of the top and the two sides, with no tunnelling, diffusion or count of equivalent paths. Where two fragments meet, a constant is per site, and is to be multiplied by both coverages. The adsorbate's atoms vibrate harmonically on a rigid slab, with imaginary modes and those under 50 cm⁻¹ raised to that, which understates the entropy of what is loosely bound.", "°C": [200, 300, 400], "forward": {"rev-vdW-DF2_zero_point_change_to_the_top_eV": -0.01, "rev-vdW-DF2_prefactor_over_the_top_at_300_°C_per_s": "3.2e+12", "log10_rate_constant_per_s": {"rev-vdW-DF2": [-0.6, 1.7, 3.3], "r²SCAN+rVV10": [-2.7, 0.0, 1.9], "optB88-vdW": [-0.6, 1.7, 3.3], "RPBE": [-1.0, 1.3, 3.0], "range": [2.1, 1.7, 1.4], "range_without_RPBE": [2.1, 1.7, 1.4]}}, "backward": {"rev-vdW-DF2_zero_point_change_to_the_top_eV": 0.02, "rev-vdW-DF2_prefactor_over_the_top_at_300_°C_per_s": "2.7e+12", "log10_rate_constant_per_s": {"rev-vdW-DF2": [1.0, 3.0, 4.4], "r²SCAN+rVV10": [-0.2, 2.0, 3.5], "optB88-vdW": [1.6, 3.5, 4.8], "RPBE": [2.5, 4.2, 5.4], "range": [2.7, 2.2, 1.9], "range_without_RPBE": [1.8, 1.5, 1.3]}}}, "in_rev-vdW-DF2": {"apart": {"SiI2OCH(CH2N(CH3)2)(CH3)*": "N to 1 Ni; Si to 2 Ni; I to 2 Ni; I to 1 Ni", "dmap*": "O to 1 Ni and 1 Si; N to 1 Ni", "SiI2*": "I to 2 Ni (×2); Si to 2 Ni and 1 Si"}, "along_the_path": {"before": {"eV_against_the_top_on_the_structures_mesh": -0.76, "parting_O19–Si20_Å": 1.64, "bonded": "N to 1 Ni; Si to 2 Ni; I to 1 Ni; I to 2 Ni"}, "top": {"eV_against_the_top_on_the_structures_mesh": 0.0, "parting_O19–Si20_Å": 2.37, "bonded": "N to 1 Ni; O to 1 Si; Si to 2 Ni and 1 Si; I to 2 Ni"}, "after": {"eV_against_the_top_on_the_structures_mesh": -0.35, "parting_O19–Si20_Å": 3.31, "bonded": "N to 1 Ni; O to 1 Ni and 1 Si; Si to 2 Ni; I to 2 Ni"}}, "at_the_top": {"bonds_to_the_slab_Å": {"N10–Ni(s)": [2.06], "O19–Si(s)": [1.79], "Si20–Ni(s)": [2.23, 2.27], "Si20–Si(s)": [2.89], "I22–Ni(s)": [2.6, 2.69]}, "own_bonds_Å": {"C1–C5": 1.52, "C5–C7": 1.53, "C7–N10": 1.49, "N10–C11": 1.49, "N10–C15": 1.49, "C5–O19": 1.45, "Si20–I21": 2.53, "Si20–I22": 2.76}, "bader_charge_e": -0.42, "bader_charges_e": {"C1": 0.01, "C5": 0.45, "C7": 0.3, "N10": -0.92, "C11": 0.28, "C15": 0.29, "O19": -1.28, "Si20": 0.92, "I21": -0.41, "I22": -0.25}, "work_function_eV": {"clean": 4.96, "with_it": 4.21}, "d_band_centre_of_the_bonded_atoms_when_clean_eV": -1.46, "largest_move_of_a_slab_atom_Å": 0.51, "wavenumbers_cm-1": "68i 30 41 49 60 65 82 85 101 113 129 186 194 217 229 265 294 305 332 338 359 387 406 438 468 496 647 778 821 895 898 958 980 1037 1053 1080 1142 1156 1162 1204 1291 1321 1341 1349 1371 1384 1400 1418 1420 1426 1432 1438 1450 1461 2867 2891 2898 2908 2934 2971 2976 3005 3016 3018 3027 3081", "structure_Å": "C1 0.00 0.00 2.73; H2 -0.07 0.71 1.89; H3 -0.03 0.56 3.68; H4 -0.88 -0.65 2.69; C5 1.25 -0.86 2.65; H6 1.19 -1.61 3.45; C7 2.61 -0.20 2.89; H8 2.69 0.01 3.98; H9 3.37 -0.95 2.64; N10 2.99 1.05 2.16; C11 4.42 1.28 2.48; H12 4.76 2.21 2.00; H13 5.03 0.44 2.11; H14 4.55 1.37 3.58; C15 2.25 2.23 2.70; H16 2.35 2.26 3.80; H17 1.20 2.20 2.42; H18 2.70 3.14 2.27; O19 1.24 -1.66 1.44; Si20 0.27 -3.82 1.35; I21 -0.84 -3.66 3.62; I22 2.53 -5.26 1.99; Ni(s) 2.72 0.90 0.13; Si(s) 1.47 -1.10 -0.25; Si(s) 1.12 -5.08 -1.11; Ni(s) 0.19 -3.03 -0.74; Ni(s) -1.04 -5.08 -0.02; Ni(s) 3.34 -4.97 -0.47; Ni(s) 1.98 -7.05 0.06"}}, "notes": ["Whatever has over nine atoms other than H is in a wider cell than the rest. Each energy is taken against its own cell's clean slab."], "doubts": ["Some of these results are doubtful; see the notes after them."], "notes_on_the_results": {"doubts": ["SiI2* is 0.12 eV higher in rev-vdW-DF2 in the lowest pose found with no bond past the usual limit."]}, "run_times": ["a search for a fragment's poses with the learned potential PET-MAD (130 atoms): 1,425 s on 16 vCPUs (AMD EPYC).", "a search for a step's saddles with the learned potential PET-MAD (130 atoms): 2,224 s on 16 vCPUs (Intel Xeon).", "rev-vdW-DF2 search for a saddle and its ends in our DFT code, with the learned potential PET-MAD choosing the steps, 3 runs (130 atoms): 1,027 to 12,633 s each on 16 vCPUs (AMD EPYC, Intel Xeon).", "rev-vdW-DF2 relaxation of a slab in our DFT code (108 atoms): 70 s on 16 vCPUs (AMD EPYC).", "rev-vdW-DF2 single point on a slab in our DFT code, with a search for lower electronic states, 3 runs (108 to 130 atoms): 65 to 739 s each on 16 vCPUs (AMD EPYC).", "r²SCAN+rVV10 single point on a slab in our DFT code, with a search for lower electronic states, 2 runs (108 to 130 atoms): 272 to 365 s each on 16 vCPUs (AMD EPYC).", "optB88-vdW single point on a slab in our DFT code, with a search for lower electronic states, 2 runs (108 to 130 atoms): 76 to 147 s each on 16 vCPUs (AMD EPYC, Intel Xeon).", "RPBE single point on a slab in our DFT code, with a search for lower electronic states, 2 runs (108 to 130 atoms): 59 to 70 s each on 16 vCPUs (AMD EPYC).", "searches for saddles and their ends with a learned potential, and not DFT (130 atoms): 32 s on one shared H100.", "rev-vdW-DF2 relaxation of a held top in our DFT code, with the learned potential PET-MAD choosing the steps, 2 runs (130 atoms): 211 to 349 s each on 16 vCPUs (AMD EPYC).", "rev-vdW-DF2 force constants of an adsorbate by finite differences in our DFT code, 4 runs (130 atoms): 936 to 2,266 s each on 16 vCPUs (AMD EPYC, Intel Xeon)."]}